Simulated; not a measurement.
{"formula": "Sr6Fe(CN2)2N3", "space_group": "P2_12_12", "property": "relaxed structure and formation energy", "method": {"name": "r²SCAN", "program": "dft", "known_error": "On compounds other than oxides and halides in our tests, it missed measured formation enthalpies by 0.06 eV per atom and volumes by 1.6% on average. Its competing phases and elements may have used any of our builds. Put on one zero, their energies agreed within 0.13 meV per atom in nine of ten, but about one magnetic run in fifty ended in another state."}, "notes": ["The hull is built from a list of measured and predicted phases of these elements, in the same method. Most of those were relaxed by a learned potential and then loosely by DFT, which in a few left the potential's cell as it was.", "In our tests the cohesive energies of 22 transition metals missed by 0.4 eV per atom on average, and a compound carries its elements' errors in proportion.", "A label such as Sr1 counts that element's sites, in the structure's order.", "Our list of phases has no other structure of this formula, so none was compared.", "Its gap is called direct or indirect in the zone of the magnetic cell, which is twice as large as the crystal's primitive cell and folds its bands.", "r²SCAN can choose the wrong magnetic order, or give one to a crystal that really has none."], "caution": "Some of these results are doubtful; see the notes after them.", "values": {"formation_energy_eV_per_atom": -0.856, "energy_above_hull_meV_per_atom": 0, "cohesive_energy_eV_per_atom": 4.87, "band_gap_eV": 1.17, "gap_is_direct": true, "least_direct_gap_eV": 1.17, "density_g_per_cm3": 4.16, "volume_Å3_per_atom": 17.56, "magnetic_order": "antiferromagnetic", "kind_of_order_is_decided_in_this_method": false, "net_moment_μB_per_formula_unit": 0.0, "dimensions_of_bonding": 3, "is_polar": false, "nearest_neighbours_Å": {"C–N": 1.23, "Fe–N": 1.85, "Sr–N": 2.52}, "neighbours": {"Sr1": "6 N (5 at 2.59 to 2.71 and 1 at 3.14 Å) [SrN₆ octahedron, uneven bonds, angles 80 to 96°]", "Sr2": "6 N at 2.52 to 2.99 Å and 1 C at 2.73 Å [2 more C at 3.51 to 3.52 Å]", "Sr3": "5 N at 2.56 to 2.93 Å and 1 C at 2.81 Å [1 more N at 3.16 Å]", "Fe": "2 N at 1.85 Å (179° apart)", "C": "2 N at 1.23 Å (173° apart) and 2 Sr at 2.73 and 2.81 Å", "N1": "6 Sr (2 at 2.56, 2 at 2.59 and 2 at 2.63 Å)", "N2 and N4": "1 C at 1.23 Å and 5 Sr at 2.64 to 3.16 Å", "N3": "1 Fe at 1.85 Å and 5 Sr at 2.52 to 2.77 Å"}, "shortest_distances_of_other_pairs_Å": {"Sr–Fe": 3.2, "Sr–Sr": 3.52, "Fe–Fe": 3.85}, "lowest_mixture_of_other_formulas": [{"formula": "SrCN2", "space_group": "Pnma", "share_of_atoms": 0.5, "formation_energy_eV_per_atom": -0.982, "structure_is_from": "the Materials Project"}, {"formula": "Sr3FeN3", "space_group": "P6_3/m", "share_of_atoms": 0.292, "formation_energy_eV_per_atom": -0.805, "structure_is_from": "the Materials Project"}, {"formula": "Sr2N", "space_group": "R-3m", "share_of_atoms": 0.188, "formation_energy_eV_per_atom": -0.683, "structure_is_from": "the Materials Project"}, {"formula": "Fe", "share_of_atoms": 0.021}], "energy_above_that_mixture_meV_per_atom": -2}, "measured": ["Measured at 295 K: a = 9.938 Å, b = 14.717 Å and c = 3.856 Å (Zeitschrift für Kristallographie - New Crystal Structures 224, 5, 2009; COD 8103006). The relaxed volume is 0.4% smaller. In the measured cell, the relaxed fractional coordinates put every atom within 0.03 Å of its measured place.", "Measured: volume 17.62 Å³/atom (295 K, diffraction)."], "structure": {"cell": {"a": 9.91, "b": 14.722, "c": 3.851}, "sites": [["Sr", "4c", 0.0712, 0.3903, 0.4457], ["Sr", "4c", 0.099, 0.8333, 0.9858], ["Sr", "4c", 0.244, 0.5572, 0.9459], ["Fe", "2a", 0, 0, 0.5181], ["C", "4c", 0.2266, 0.2195, 0.6794], ["N", "2b", 0, 0.5, 0.9384], ["N", "4c", 0.1333, 0.2484, 0.8591], ["N", "4c", 0.1681, 0.9448, 0.5221], ["N", "4c", 0.1712, 0.6922, 0.4713]], "relaxed_in": "r²SCAN", "before_relaxation": {"source": "a measured one from the Crystallography Open Database", "space_group": "P2_12_12", "cell": {"a": 9.938, "b": 14.717, "c": 3.856}, "sites": [["Sr", "4c", 0.071, 0.3899, 0.4427], ["Sr", "4c", 0.0996, 0.8327, 0.9902], ["Sr", "4c", 0.244, 0.5569, 0.9444], ["Fe", "2a", 0, 0, 0.5212], ["C", "4c", 0.2249, 0.2186, 0.6798], ["N", "2b", 0, 0.5, 0.9361], ["N", "4c", 0.1314, 0.2482, 0.8577], ["N", "4c", 0.1692, 0.9442, 0.5253], ["N", "4c", 0.1715, 0.6922, 0.4692]]}}, "notes_on_the_results": {"notes": ["DFT reaches this structure both by itself and after a learned potential has taken the relaxation's first steps. No distortion of lower symmetry was looked for, except any that an order of spins or orbitals brings, so the crystal may be unstable against one.", "Its opposed spins lie so far apart that its lead over parallel ones probably comes from another filling of the orbitals, and not from their coupling, so the kind of order isn't decided.", "Through its 6 N, Sr1 shares edges with 11 Sr, and corners with 2 Sr (Sr–N–Sr 179°). Through its 6 N, Sr2 shares edges with 8 Sr, and corners with 6 Sr (Sr–N–Sr 158 to 179°). Through its 5 N, Sr3 shares edges with 8 Sr, and corners with 5 Sr (Sr–N–Sr 176 to 179°). That count leaves out Fe and C.", "The formation energy is relative to fcc Sr (ferromagnetic in r²SCAN, unlike the real metal; the moments lower that metal by about 8 meV per Sr atom), ferromagnetic bcc Fe, graphite and N₂ molecules.", "The relaxed crystal is itself among the listed phases, one from the Materials Project, and the Materials Project or the COD lists a sample in its space group.", "Without a U, the gap in r²SCAN of a compound with moments on an open d shell can be several times too narrow."]}, "run_times": {"relaxation_and_ground_state": ["The learned potential PET-OMat, first guess at the structure, which DFT may not use (32 atoms): 18 s on 4 vCPUs (AMD EPYC).", "r²SCAN single point, 3 runs (32 atoms): from 36 s (32 k-points, light settings) to 70 s (20 k-points, spin-polarised) on 4 vCPUs (AMD EPYC), summing to 2.9 min.", "r²SCAN single point, 12 runs (spin-polarised): from 21 s (32 atoms, 40 k-points, light settings) to 2.0 min (64 atoms, 40 k-points) on 16 vCPUs, summing to 9.5 min.", "r²SCAN relaxation, 4 runs (spin-polarised): from 37 s (32 atoms, 20 k-points, 5 steps) to 2.8 min (64 atoms, 36 k-points, 6 steps) on 16 vCPUs (AMD EPYC), summing to 6.7 min.", "r²SCAN single point with band energies, 3 runs (64 atoms, 40 k-points, spin-polarised): from 2.7 min (bands at 10 k-points) to 4.2 min (bands at 33 k-points) on 16 vCPUs (AMD EPYC), summing to 10 min.", "Together these used 7.2 vCPU-hours."]}}